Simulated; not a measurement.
{"formula": "La2YPt9", "space_group": "R-3m", "property": "optical response and colour of a metal", "method": {"name": "r²SCAN", "program": "dft", "known_error": "In our tests on 21 metals, its reflectance near 633 nm missed the measured one by 4 percentage points in the median, but by 19 to 28 in copper, TiN and AuAl₂, and in an earlier test by 38 in VN."}, "notes": ["The spectrum is that of independent particles, without local fields or spin–orbit coupling. The free electrons' damping isn't calculated, but taken as 0.1 eV. The transitions between bands are smeared by 0.1 eV, and their lifetimes, which would smooth peaks and dips, are left out.", "A reflectance is a flat surface's at normal incidence, and the colour is that of its mirror reflection in daylight. They and ε are means over polarisations. The film is free-standing and has that mean ε, and the sunlight is AM1.5G. The sphere is far smaller than the wavelength, and a value for a range is a mean over photon energy.", "r²SCAN misplaces the f levels of La, so the transitions from or to them are unreliable.", "The lowest plasmon is taken as the first energy at which ε₁ rises through zero with an ε₂ under 2, or under 5 if that zero is sharp."], "values": {"unscreened_plasma_energy_of_free_electrons_eV": 3.07, "least_unscreened_plasma_energy_over_polarisations_eV": 2.38, "polarisation_of_plasmon_and_onset": "across c", "lowest_plasmon_eV": null, "interband_onset_eV": null, "reflectance_percent": {"450 nm": 54, "550 nm": 57, "633 nm": 61, "650 nm": 61}, "permittivity_at_633_nm": {"ε1": -4.5, "ε2": 24}, "interband_ε2": {"0.5 eV": 90, "0.75 eV": 51, "1 eV": 30, "1.25 eV": 36, "1.5 eV": 34, "2 eV": 23, "3 eV": 14, "5 eV": 8.0}, "plasmonic_quality_−ε1/ε2_at_633_nm": 0.19, "colour_CIELAB": {"L*": 80, "a*": 2, "b*": 4, "C*": 4}, "sunlight_absorbed_by_an_opaque_piece_percent": 40, "daylight_through_a_10_nm_film_percent": 22, "width_of_hyperbolic_range_eV": 0.0, "absorption_of_a_small_sphere_in_water_um2_per_um3": {"400 to 700 nm": 14, "700 to 1350 nm": 4.4}, "mean_interband_ε2_from_800_to_2500_nm": 44}, "structure": {"cell": {"a": 5.409, "c": 27.046}, "sites": [["La", "6c", 0, 0, 0.1388], ["Y", "3a", 0, 0, 0], ["Pt", "3b", 0, 0, 0.5], ["Pt", "6c", 0, 0, 0.3327], ["Pt", "18h", 0.1656, 0.8344, 0.2502]], "relaxed_in": "r²SCAN", "starting_structure": "a calculated one from the Alexandria database"}, "ground_state": {"method": "r²SCAN", "program": "dft", "energy_above_hull_meV_per_atom": 65, "magnetic_order": "none"}, "notes_on_the_results": {"notes": ["The free electrons' plasma energy is 3.07 eV (3.4 across c and 2.4 along c). The plasmon is given for light polarised across c, where the crystal conducts best. That polarisation's ε₁ first rises through zero at 1.14 eV, but with an ε₂ of 26 that is too damped to count as a plasmon. That polarisation has no plasmon up to 24 eV.", "For light polarised across c, the ε₂ of the transitions between bands is already over 1 at 0.3 eV, the lowest energy that is looked at, so no onset is given.", "At 633 nm, by axis, ε is 0.77 + 25i across c and −15 + 23i along c. Depending on the polarisation, it reflects 57% across c and 70% along c, a contrast of 14 points by the unrounded values.", "The absorption of a small sphere of it in water has no strong, clear peak between 0.5 and 5 eV, but rises to 61 μm² per μm³ by 5 eV. The sphere's plasmon needs ε₁ near −3.5 and a small ε₂.", "From 1.38 eV to 2.55 eV, ε₁ is negative for one polarisation and positive for another, and that is the widest of several such stretches. But to count as hyperbolic it has to be larger in size than ε₂ in both, and no such range is 0.05 eV wide. Within that stretch it comes nearest at 1.60 eV, where ε is 6.2 + 25i across c and −20 + 44i along c."]}, "run_times": {"this_property": ["r²SCAN single point with independent-particle optics (12 atoms, 256 k-points, 239 bands, k·p interpolation between the k-points): 95 s on 4 vCPUs (AMD EPYC)."]}}